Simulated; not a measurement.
{"formula": "BeNiGe2O6", "space_group": "C2/c", "property": "refractive index and optical absorption", "method": {"name": "r²SCAN+U by independent particles, moved to HSE06's gap, without excitons, local fields, phonons or spin–orbit coupling", "program": "dft", "known_error": "We have no test on magnets, and in our tests on 54 other crystals with direct gaps over 1.2 eV, it missed the refractive index measured below the gap by 3% on average."}, "notes": ["In a magnet one shift for all transitions is crude, and those within an ion's own shell, which colour many such crystals, are missing.", "The onsets share the error of HSE06's gap. In our tests on 44 magnetic insulators of 3d metals, HSE06 missed the measured gap, mostly an edge of absorption, by 0.7 eV on average, and was usually too wide.", "The remaining notes are on the crystal's structure and ground state.", "In our tests on oxides of divalent Mn or Ni, the gap in r²SCAN with a U was mostly too narrow, by up to 1.8 eV.", "r²SCAN+U can choose the wrong magnetic order, or give one to a crystal that really has none."], "caution": "The crystal's structure or ground state is in some doubt; see the notes after the results.", "values": {"refractive_index_at_long_wavelengths": 1.79, "electronic_permittivity": 3.2, "refractive_index_at_589_nm": 1.81, "refractive_index_at_589_nm_by_polarisation": {"at 13° from a": 1.8, "at 35° from c": 1.81, "along b": 1.83}, "birefringence_at_long_wavelengths": 0.029, "birefringence_at_589_nm": 0.03, "abbe_number": 47, "onset_of_direct_absorption_at_1_per_μm_eV": 5.25, "onset_above_band_gap_eV": 0.42, "onset_of_direct_absorption_at_10_per_μm_eV": 5.84, "direct_absorption_at_589_nm_per_μm": 0, "efficiency_of_an_ideal_solar_cell_0.5_μm_thick_by_direct_absorption_percent": 0.0}, "structure": {"cell": {"a": 9.569, "b": 9.308, "c": 5.211, "beta": 111.2}, "sites": [["Be", "4e", 0, 0.1906, 0.25], ["Ni", "4e", 0, 0.8988, 0.25], ["Ge", "8f", 0.1873, 0.4075, 0.699], ["O", "8f", 0.1025, 0.2477, 0.5587], ["O", "8f", 0.1138, 0.0845, 0.1616], ["O", "8f", 0.1357, 0.4423, 0.9831]], "relaxed_in": "r²SCAN+U (U = 2.4 eV on Ni)", "starting_structure": "a calculated one from the Alexandria database"}, "ground_state": {"method": "r²SCAN+U", "program": "dft", "energy_above_hull_meV_per_atom": 66, "magnetic_order": "antiferromagnetic", "kind_of_order_is_decided_in_this_method": false}, "notes_on_the_results": {"notes": ["Every transition is moved up by 1.14 eV, which makes the least direct gap 4.82 eV, as in HSE06. That is also its band gap.", "The transition across r²SCAN+U's least direct gap is forbidden or nearly so: its Kane energy 2|p|²/m is under 0.01 eV. The first transition at that point whose mean Kane energy is 1 eV or more lies 0.34 eV higher.", "Direct absorption that is under 1 per μm, but can still matter in a thick piece, begins at the least direct gap of 4.82 eV.", "Some polarisation reaches 1 per μm at 5.18 eV, and at 5.43 eV all of them do, a spread of 0.25 eV. The first polarisation lies at 4° from a and the last nearly perpendicular to the ab plane, 80° apart.", "Up to 12 eV, the mean ε₂, smoothed by 0.1 eV, has a peak of 2.3 at 8.4 eV.", "The remaining notes are on the crystal's structure and ground state.", "The magnetic order is undecided, since the lowest states are too close to rank with confidence.", "The gap depends on the order: in r²SCAN+U and on the same k-points, another state, with a net moment of 2.0 μB per formula unit, has a gap that is 0.08 eV narrower."]}, "run_times": {"this_property": ["HSE06 single point with band energies (40 atoms, 12 k-points, bands at 7 k-points, spin-polarised): 73 s on 16 vCPUs (Intel Xeon).", "r²SCAN+U single point with independent-particle optics (40 atoms, 80 k-points, 290 bands, k·p interpolation between the k-points, spin-polarised): 3.4 min on 16 vCPUs (AMD EPYC).", "r²SCAN+U single point with independent-particle optics (40 atoms, 80 k-points, 1 k-point for the optics, 83 empty bands, spin-polarised): 1.8 min on 16 vCPUs (Intel Xeon).", "Together these used 1.7 vCPU-hours."]}}